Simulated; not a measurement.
{"series": "Guests put into the same voids of amorphous Ru₇₂B₂₈, in which only the guest changes", "guest": "Pt", "host": "amorphous Ru₇₂B₂₈", "what": "One extra Pt atom, put in turn into each cell's roomiest void and the roomiest that lies 4.5 Å or more from that, and the lowest way that was found out of the place in which it comes to rest. That can be the site of a host atom, which it has pushed away. These are single hops, often uphill or with neighbours moving too, and not a path across the film.", "method": "Plane-wave PAW DFT in our DFT code, in neutral cells at the host's own lattice, with a Gaussian smearing of 0.1 eV and no vibrational terms. r²SCAN relaxed the atoms to about 0.025 eV/Å, and ran climbing-image elastic bands to 0.06, at the one k-point (¼, ¼, ¼) and without the program's default test that a top has only one unstable direction. Its energies are single points with a search for lower electronic states, on a shifted 2×2×2 mesh, with a smooth cutoff centred on 570 eV, and are extrapolated to no smearing. PBEsol and RPBE have the same structures, scaled to the host's volume in that functional, with no relaxation or search of their own, so a very low barrier can come out negative. They start from r²SCAN's state, or for a foreign guest from V to Ni afresh, with a moment on it.", "search": "The learned potential PET-MAD-S 1.6 let the guest fall, up to six times, to any lower state that it found within 2 Å or behind a barrier under 0.3 eV. It then pulled it in up to 16 directions until it rested in a well 2 Å or more away, and relaxed up to six of those paths. r²SCAN ran up to four of the lowest. From r²SCAN's start, another learned potential then made bands to up to 32 points around the guest, and r²SCAN ran up to three of the lowest. Where r²SCAN met a lower start, both searches proposed again from there, for up to six rounds in all. r²SCAN's lowest band from the last start that moves the guest 1.8 Å or more is given, with any that ends in a well preferred.", "definitions": "The solution energy is the cell's with the guest, less the host's and that of an atom of the guest's element. Where the host relaxed to a lower state once the guest was taken out, that state is the reference (host_settled_by_eV). The barrier is the path's top over its start, and the top over the element is the sum of those two. Any settling of the glass along the path counts in its top and end. An element's reference is its crystal, relaxed in each functional: face-centred cubic Pt. A rate is (kT/h) exp(−barrier/kT), with that prefactor assumed, for a guest that is already at the start. It ignores the hop back, and so is no rate of diffusion. Neighbours lie within 0.45 Å of the sum of the two covalent radii. Charges and volumes are Bader's, and are null where the program warned of unstable basins at or beside the guest, and for Be, whose charges proved erratic. Moments are Hirshfeld's, and in a host that is otherwise no magnet a small one on the cell alone may be an artefact. atoms_near lists those within 3.6 Å of the guest, by their x, y and z from it in Å. band is at the one k-point, and gives each image's distance of the guest from its start in Å, and its energy in eV. Of the other bands, an unfinished one was usually stopped as too high, so its top is no saddle, and one to no well ends under 0.05 eV below its top. band's_warnings are the program's own codes. estimated_change_at_a_relaxed_volume_eV comes from the pressures and the bulk modulus, and isn't included in any value.", "lab_check": "This missed its check. In 16 scored cases in Pd–Cu–Si and Fe–Ni–B glasses, the main method's mean barrier was on average 58% from the measured activation energy of diffusion (as tabulated by Faupel et al., Rev. Mod. Phys., 2003), and too low in all, where our mark was 25%. So these single hops' barriers and rates shouldn't be taken for those of long-range diffusion. Changes between guests in one glass were off by a mean of 0.84 eV, or 95% of their measured size, and 29 of the 45 over 0.3 eV had the right sign. No solution energy was checked.", "known_errors": "Sites differ, so in nitrides and carbides a case's mean solution energy has a standard error of about 0.24 eV (34% of its typical size), and its mean barrier one of 0.23 eV (18%). In other hosts those are 0.16 eV (26%) and 0.18 eV (16%). A missed path leaves a barrier too high, and a missed site leaves a solution energy too high and usually its barrier too low. A settling of the glass that no run exposed counts as binding, and leaves a solution energy too low. The later rounds of the search lowered the first round's top by over 0.1 eV in 161 of 791 voids. In 5% of hops the motion across the top is chiefly the host's, so the barrier of the guest's own step may differ. In 15 cases, a search twice as hard from another seed moved 90 solution energies by a mean of 0.24 eV (31% of their mean size): 22 down and 14 up by over 0.1 eV, and at worst by 2.0. It moved 88 barriers by a mean of 0.29 eV (22% of their mean size): 22 down and 24 up by over 0.1 eV, and at worst by 2.5. It moved those 15 cases' mean barriers by a mean of 0.16 eV (12% of their mean size). Going from the one k-point to the mesh moved 1309 barriers of voids and vacancies by a mean of 0.05 eV (5% of their mean size), and a 3×3×3 mesh then moved 16 voids' barriers by a mean of 0.02 eV (1% of their mean size). VASP's r²SCAN, on the same structures, differed from 23 barriers by a mean of 0.005 eV (0.5% of their mean size). The test of a top's order left 13 voids' barriers unchanged, 12 of them in metallic glasses. Three more, in trial cells of nitrides, gave no comparison, as the repeat found a lower start. No larger cell was tried.", "the_host": {"cells": "3 periodic cells with no surface, chosen from four or five for a low energy and no strong Bragg peak, though so small a cell can be partly ordered or demixed. Learned potentials quenched them from the melt (NEP89, under 1 GPa, at about 10, 40 and 600 K/ps). The learned PET-MAD-S 1.6 annealed each briefly and kept whichever of 270 or more local disturbances, swaps of unlike atoms among them, lowered it, and r²SCAN relaxed it to about zero stress. Such a glass can still settle further, and a deposited film can be more porous, less pure or crystalline.", "atoms_in_a_cell": {"B": 30, "Ru": 78}, "in_r²SCAN_without_spin": {"density_g_cm3": 10.73, "one_cell's_rough_bulk_modulus_GPa": 310, "states_at_the_Fermi_level_per_eV_and_atom": 0.76, "mean_Bader_charges_e": {"B": -0.12, "Ru": 0.05}}}, "over_the_voids": {"solution_energy_eV": {"count": 6, "mean": {"PBEsol": 0.81, "RPBE": 0.79}, "r²SCAN's_range": [0.11], "r²SCAN's_standard_error": 0.22, "methods'_agreement_beyond_0.05_eV": {"on_each_member's_sign": {"agree": 6, "disagree": 0}, "on_each_pair's_order": {"agree": 13, "disagree": 1, "too_close_to_tell": 1}}}, "barrier_eV": {"count": 6, "mean": {"r²SCAN": 1.82, "PBEsol": 1.93, "RPBE": 1.68}, "r²SCAN's_range": [1.2, 2.48], "r²SCAN's_standard_error": 0.21, "methods'_agreement_beyond_0.05_eV": {"on_each_member's_sign": {"agree": 6, "disagree": 0}, "on_each_pair's_order": {"agree": 12, "disagree": 2, "too_close_to_tell": 1}}}, "top_over_the_element_eV": {"count": 6, "mean": {"r²SCAN": 2.62, "PBEsol": 2.74, "RPBE": 2.47}, "r²SCAN's_range": [1.31, 3.15], "r²SCAN's_standard_error": 0.27, "methods'_agreement_beyond_0.05_eV": {"on_each_member's_sign": {"agree": 6, "disagree": 0}, "on_each_pair's_order": {"agree": 13, "disagree": 1, "too_close_to_tell": 1}}}}, "voids": [{"cell": 1, "barrier_eV": {"PBEsol": 1.72}, "end_over_start_eV": {"PBEsol": 1.23}, "log10_of_the_hop's_rate_per_s": {"100 °C": {"r²SCAN": -12.4, "PBEsol": -10.3, "RPBE": -9.3, "spread": 3.1}, "400 °C": {"r²SCAN": -0.9, "PBEsol": 0.3, "RPBE": 0.8, "spread": 1.7}}, "in_r²SCAN": {"start's_distance_from_the_void_Å": 0.8, "at_the_start": {"neighbours": {"B": {"count": 1, "shortest_Å": 2.09, "mean_Å": 2.09}, "Ru": {"count": 10, "shortest_Å": 2.64, "mean_Å": 2.78}}, "charge_e": -0.61, "volume_Å³": 17.3, "moment_μB": 0.0}, "host_atoms_displaced_over_1_Å_at_the_start": {"B": 3, "Ru": 4}, "rise_in_the_cell's_pressure_on_insertion_GPa": 4.43, "estimated_change_at_a_relaxed_volume_eV": {"solution_energy": -0.24, "barrier": 0.01}, "at_the_top": {"neighbours": {"B": {"count": 3, "shortest_Å": 2.07, "mean_Å": 2.12}, "Ru": {"count": 9, "shortest_Å": 2.55, "mean_Å": 2.79}}, "charge_e": -0.61, "volume_Å³": 15.8, "moment_μB": 0.0}, "moving_most_across_the_top": "B, 5.5 Å from the guest", "at_the_end": {"neighbours": {"B": {"count": 3, "shortest_Å": 2.1, "mean_Å": 2.13}, "Ru": {"count": 9, "shortest_Å": 2.56, "mean_Å": 2.79}}, "charge_e": -0.6, "volume_Å³": 15.6, "moment_μB": 0.0}, "jump_Å": 2.21, "neighbours_left_behind": 5, "other_atoms_that_moved_over_1_Å": ["Ru 2.1", "B 1.8", "B 1.5", "B 1.4", "B 1.3", "B 1.3", "Ru 1.0"], "band": [[0.0, 0.0], [0.5, 0.41], [0.5, 0.61], [1.0, 1.33], [1.7, 1.79], [2.1, 1.92], [2.2, 1.4]], "other_bands'_tops_eV": ["2.46 (unfinished)", "2.85 (unfinished)", "3.34 (unfinished)", "3.54 (unfinished)", "3.73 (unfinished)"], "moved_with_spin": false, "rise_in_the_cell's_pressure_from_start_to_top_GPa": -0.09}}, {"cell": 1, "solution_energy_eV": {"r²SCAN": 0.93, "PBEsol": 1.14, "RPBE": 0.97}, "barrier_eV": {"r²SCAN": 2.21, "PBEsol": 2.21, "RPBE": 2.04}, "top_over_the_element_eV": {"r²SCAN": 3.15, "PBEsol": 3.35, "RPBE": 3.01}, "end_over_start_eV": {"r²SCAN": 1.6, "RPBE": 1.44}, "log10_of_the_hop's_rate_per_s": {"100 °C": {"r²SCAN": -17.0, "PBEsol": -17.0, "RPBE": -14.7, "spread": 2.3}, "400 °C": {"r²SCAN": -3.4, "PBEsol": -3.4, "RPBE": -2.1, "spread": 1.3}}, "in_r²SCAN": {"start's_distance_from_the_void_Å": 3.0, "at_the_start": {"neighbours": {"B": {"count": 3, "mean_Å": 2.23}, "Ru": {"count": 9, "shortest_Å": 2.57, "mean_Å": 2.72}}, "charge_e": -0.58, "volume_Å³": 15.8, "moment_μB": 0.0}, "host_atoms_displaced_over_1_Å_at_the_start": {"B": 3, "Ru": 6}, "rise_in_the_cell's_pressure_on_insertion_GPa": 4.74, "estimated_change_at_a_relaxed_volume_eV": {"solution_energy": -0.28, "barrier": -0.09}, "at_the_top": {"neighbours": {"B": {"count": 1, "shortest_Å": 2.42, "mean_Å": 2.42}, "Ru": {"count": 10, "shortest_Å": 2.51, "mean_Å": 2.75}}, "charge_e": -0.42, "volume_Å³": 16.1, "moment_μB": 0.0}, "moving_most_across_the_top": "the guest", "at_the_end": {"neighbours": {"B": {"count": 1}, "Ru": {"count": 9, "shortest_Å": 2.49, "mean_Å": 2.71}}, "charge_e": -0.54, "volume_Å³": 17.0, "moment_μB": 0.0}, "jump_Å": 2.19, "neighbours_left_behind": 6, "other_atoms_that_moved_over_1_Å": ["Ru 1.9", "B 1.7", "B 1.4"], "band": [[0.0, 0.0], [0.1, 0.43], [0.3, 1.09], [0.6, 1.81], [1.1, 2.19], [1.6, 1.85], [1.8, 1.67], [1.8, 1.67], [1.9, 1.81], [2.1, 1.7], [2.2, 1.57]], "other_bands'_tops_eV": ["2.45", "2.49", "2.74 (unfinished)", "2.81 (unfinished)", "2.99 (unfinished)"], "moved_with_spin": false, "rise_in_the_cell's_pressure_from_start_to_top_GPa": 0.69}}, {"cell": 2, "took_the_site_of_a_host_atom": "Ru", "barrier_eV": {"PBEsol": 1.29, "RPBE": 1.14}, "end_over_start_eV": {"PBEsol": 1.32, "RPBE": 1.03}, "log10_of_the_hop's_rate_per_s": {"100 °C": {"r²SCAN": -4.1, "PBEsol": -4.5, "RPBE": -2.4, "spread": 2.1}, "400 °C": {"r²SCAN": 3.7, "PBEsol": 3.5, "RPBE": 4.6, "spread": 1.1}}, "in_r²SCAN": {"start's_distance_from_the_void_Å": 1.7, "at_the_start": {"neighbours": {"B": {"count": 1, "shortest_Å": 2.1, "mean_Å": 2.1}, "Ru": {"count": 10, "shortest_Å": 2.49, "mean_Å": 2.74}}, "charge_e": -0.58, "volume_Å³": 16.3, "moment_μB": 0.0}, "host_atoms_displaced_over_1_Å_at_the_start": {"Ru": 2}, "rise_in_the_cell's_pressure_on_insertion_GPa": 4.24, "estimated_change_at_a_relaxed_volume_eV": {"solution_energy": -0.22, "barrier": -0.05}, "at_the_top": {"neighbours": {"B": {"count": 2, "shortest_Å": 2.19, "mean_Å": 2.26}, "Ru": {"count": 8, "shortest_Å": 2.45, "mean_Å": 2.61}}, "charge_e": -0.54, "volume_Å³": 15.3, "moment_μB": 0.0}, "moving_most_across_the_top": "B, 6.3 Å from the guest", "at_the_end": {"neighbours": {"B": {"count": 1, "shortest_Å": 2.31, "mean_Å": 2.31}, "Ru": {"count": 11, "shortest_Å": 2.42, "mean_Å": 2.78}}, "charge_e": -0.5, "volume_Å³": 16.0, "moment_μB": 0.0}, "jump_Å": 2.17, "neighbours_left_behind": 5, "other_atoms_that_moved_over_1_Å": ["Ru 2.0", "Ru 1.2", "Ru 1.1"], "band": [[0.0, 0.0], [0.2, 0.36], [0.8, 0.32], [0.8, 0.55], [1.2, 0.77], [1.7, 1.19], [2.1, 1.22], [2.3, 1.35], [2.4, 1.21], [2.4, 1.19], [2.2, 1.16]], "other_bands'_tops_eV": ["1.35", "1.40", "1.45", "2.05 (unfinished)", "2.08 (unfinished)"], "moved_with_spin": false, "rise_in_the_cell's_pressure_from_start_to_top_GPa": 0.43}}, {"cell": 2, "took_the_site_of_a_host_atom": "Ru", "barrier_eV": {"PBEsol": 2.35, "RPBE": 1.77}, "end_over_start_eV": {"PBEsol": 0.61, "RPBE": 0.46}, "log10_of_the_hop's_rate_per_s": {"100 °C": {"r²SCAN": -12.2, "PBEsol": -18.9, "RPBE": -11.0, "spread": 7.9}, "400 °C": {"r²SCAN": -0.8, "PBEsol": -4.5, "RPBE": -0.1, "spread": 4.4}}, "in_r²SCAN": {"start's_distance_from_the_void_Å": 2.6, "at_the_start": {"neighbours": {"B": {"count": 2, "shortest_Å": 2.25, "mean_Å": 2.26}, "Ru": {"count": 9, "shortest_Å": 2.58, "mean_Å": 2.81}}, "charge_e": -0.46, "volume_Å³": 16.8, "moment_μB": 0.0}, "host_atoms_displaced_over_1_Å_at_the_start": {"B": 6, "Ru": 3}, "rise_in_the_cell's_pressure_on_insertion_GPa": 3.43, "estimated_change_at_a_relaxed_volume_eV": {"solution_energy": -0.14, "barrier": -0.42}, "at_the_top": {"neighbours": {"B": {"count": 1, "shortest_Å": 2.1, "mean_Å": 2.1}, "Ru": {"count": 9, "shortest_Å": 2.46, "mean_Å": 2.68}}, "charge_e": -0.56, "volume_Å³": 16.9, "moment_μB": 0.0, "atoms_near": "B -1.19 -1.40 -1.03; Ru 0.71 2.08 1.10; Ru 2.44 0.79 -0.18; Ru -0.51 -2.07 1.46; Ru 0.05 -0.45 -2.60; Ru -2.58 -0.69 0.35; Ru 0.67 -2.49 -0.84; Ru -1.75 2.07 -0.52; Ru -1.69 1.24 1.89; Ru 1.92 -0.43 2.12; Ru -0.15 -0.13 3.37; Ru 2.58 -1.25 -2.06"}, "moving_most_across_the_top": "B, 5.6 Å from the guest", "at_the_end": {"neighbours": {"B": {"count": 1, "shortest_Å": 2.1, "mean_Å": 2.1}, "Ru": {"count": 12, "shortest_Å": 2.64, "mean_Å": 2.86}}, "charge_e": -0.48, "volume_Å³": 17.0, "moment_μB": 0.0}, "jump_Å": 2.73, "neighbours_left_behind": 4, "other_atoms_that_moved_over_1_Å": ["Ru 2.6", "Ru 2.3", "B 1.9", "B 1.6", "Ru 1.4", "Ru 1.3", "B 1.2", "B 1.1", "B 1.0"], "band": [[0.0, 0.0], [0.1, 0.84], [0.8, 1.39], [1.1, 2.02], [1.6], [1.7, 2.0], [1.7, 1.25], [2.1, 1.06], [2.6, 0.91], [2.7, 1.05], [2.7, 0.78]], "other_bands'_tops_eV": ["2.12", "5.15", "2.34 (unfinished)"], "moved_with_spin": false, "rise_in_the_cell's_pressure_from_start_to_top_GPa": 3.29}}, {"cell": 3, "took_the_site_of_a_host_atom": "B", "doubts": ["Some of these results are doubtful; see the notes after them."], "solution_energy_eV": {"r²SCAN": 0.11, "PBEsol": 0.09, "RPBE": 0.07}, "barrier_eV": {"r²SCAN": 1.2, "PBEsol": 1.41, "RPBE": 1.11}, "top_over_the_element_eV": {"r²SCAN": 1.31, "PBEsol": 1.5, "RPBE": 1.18}, "end_over_start_eV": {"r²SCAN": 0.78, "PBEsol": 0.87, "RPBE": 0.76}, "log10_of_the_hop's_rate_per_s": {"100 °C": {"r²SCAN": -3.3, "PBEsol": -6.2, "RPBE": -2.1, "spread": 4.1}, "400 °C": {"r²SCAN": 4.2, "PBEsol": 2.6, "RPBE": 4.8, "spread": 2.2}}, "in_r²SCAN": {"start's_distance_from_the_void_Å": 1.4, "at_the_start": {"neighbours": {"B": {"count": 1, "shortest_Å": 2.18, "mean_Å": 2.18}, "Ru": {"count": 9, "shortest_Å": 2.55, "mean_Å": 2.75}}, "charge_e": -0.5, "volume_Å³": 16.8, "moment_μB": 0.0}, "host_atoms_displaced_over_1_Å_at_the_start": {"B": 5, "Ru": 3}, "rise_in_the_cell's_pressure_on_insertion_GPa": 3.41, "estimated_change_at_a_relaxed_volume_eV": {"solution_energy": -0.17, "barrier": -0.14}, "at_the_top": {"neighbours": {"B": {"count": 2, "shortest_Å": 2.1, "mean_Å": 2.13}, "Ru": {"count": 8, "shortest_Å": 2.56, "mean_Å": 2.73}}, "charge_e": -0.55, "volume_Å³": 16.3, "moment_μB": 0.0}, "moving_most_across_the_top": "B, 2.7 Å from the guest", "at_the_end": {"neighbours": {"B": {"count": 2, "shortest_Å": 2.12, "mean_Å": 2.38}, "Ru": {"count": 9, "shortest_Å": 2.53, "mean_Å": 2.76}}, "charge_e": -0.44, "volume_Å³": 16.3, "moment_μB": 0.0}, "jump_Å": 1.98, "neighbours_left_behind": 4, "other_atoms_that_moved_over_1_Å": ["B 2.1", "Ru 1.2", "Ru 1.2", "B 1.2", "B 1.0"], "band": [[0.0, 0.0], [0.3, 0.1], [0.8, 0.61], [1.1, 1.01], [1.2, 0.62], [1.4, 1.13], [1.4, 0.79], [1.3, 1.01], [1.2, 0.76], [1.4, 0.63], [2.0, 0.76]], "band's_warnings": ["neb_end_point"], "other_bands'_tops_eV": ["2.14", "2.51 (unfinished)", "2.85 (unfinished)", "3.06 (unfinished)"], "moved_with_spin": false, "rise_in_the_cell's_pressure_from_start_to_top_GPa": 1.3}, "notes_on_the_results": {"doubts": ["The motion across the top is chiefly that of other atoms, so the barrier of the hopping atom's own step may differ."]}}, {"cell": 3, "took_the_site_of_a_host_atom": "Ru", "solution_energy_eV": {"r²SCAN": 0.31, "PBEsol": 0.16, "RPBE": 0.25}, "barrier_eV": {"r²SCAN": 2.48, "PBEsol": 2.58, "RPBE": 2.37}, "top_over_the_element_eV": {"r²SCAN": 2.79, "PBEsol": 2.74, "RPBE": 2.62}, "end_over_start_eV": {"r²SCAN": 1.68, "PBEsol": 1.7, "RPBE": 1.57}, "log10_of_the_hop's_rate_per_s": {"100 °C": {"r²SCAN": -20.6, "PBEsol": -22.0, "RPBE": -19.1, "spread": 2.9}, "400 °C": {"r²SCAN": -5.4, "PBEsol": -6.2, "RPBE": -4.6, "spread": 1.6}}, "in_r²SCAN": {"start's_distance_from_the_void_Å": 1.9, "at_the_start": {"neighbours": {"B": {"count": 2, "mean_Å": 2.22}, "Ru": {"count": 10, "shortest_Å": 2.68, "mean_Å": 2.85}}, "charge_e": -0.49, "volume_Å³": 17.3, "moment_μB": 0.0}, "host_atoms_displaced_over_1_Å_at_the_start": {"Ru": 1}, "rise_in_the_cell's_pressure_on_insertion_GPa": 3.12, "estimated_change_at_a_relaxed_volume_eV": {"solution_energy": -0.14, "barrier": -0.1}, "at_the_top": {"neighbours": {"B": {"count": 2, "shortest_Å": 2.12, "mean_Å": 2.17}, "Ru": {"count": 10, "shortest_Å": 2.58, "mean_Å": 2.77}}, "charge_e": -0.57, "volume_Å³": 15.9, "moment_μB": 0.0}, "moving_most_across_the_top": "Ru, 2.7 Å from the guest", "at_the_end": {"neighbours": {"B": {"count": 1, "shortest_Å": 2.22, "mean_Å": 2.22}, "Ru": {"count": 11, "shortest_Å": 2.62, "mean_Å": 2.75}}, "charge_e": -0.52, "volume_Å³": 15.9, "moment_μB": 0.0}, "jump_Å": 2.92, "neighbours_left_behind": 8, "other_atoms_that_moved_over_1_Å": ["Ru 2.1", "Ru 1.7", "B 1.7", "Ru 1.6", "B 1.4", "B 1.4", "Ru 1.4", "Ru 1.2", "B 1.0", "Ru 1.0"], "band": [[0.0, 0.0], [0.3, 0.6], [0.8, 1.29], [1.3, 2.27], [1.6, 2.61], [1.7, 2.62], [1.8, 2.71], [2.0, 2.41], [2.7, 2.23], [2.9, 2.06], [2.9, 1.62]], "other_bands'_tops_eV": ["4.71 (unfinished)"], "moved_with_spin": false, "rise_in_the_cell's_pressure_from_start_to_top_GPa": 1.03}}], "run_times": ["a search for paths on the learned potential PET-MAD-S 1.6 (109 atoms): 7,819 s on 16 vCPUs (Intel Xeon).", "r²SCAN relaxations and elastic bands in our DFT code, for a guest in a void, 18 runs (109 atoms): 32 to 157 s each on one H100.", "searches for saddles and their ends with a learned potential, and not DFT, 7 runs (109 atoms): 78 to 175 s each on one shared H100.", "a search for paths on the learned potential PET-MAD-S 1.6, 5 runs (109 atoms): 1,831 to 2,508 s each on 4 vCPUs (AMD EPYC).", "searches for lower electronic states, and single points in r²SCAN, PBEsol and RPBE, in our DFT code, 6 runs (109 atoms): 93 to 105 s each on one H100.", "r²SCAN relaxation of an element's crystal in our DFT code (1 atoms): 10 s on 8 vCPUs (AMD EPYC).", "PBEsol relaxation of an element's crystal in our DFT code (1 atoms): 7 s on 8 vCPUs (AMD EPYC).", "RPBE relaxation of an element's crystal in our DFT code (1 atoms): 7 s on 8 vCPUs (AMD EPYC).", "searches for lower electronic states, and single points in r²SCAN, PBEsol and RPBE, in our DFT code, 3 runs (108 atoms): 1,047 to 1,142 s each on 16 vCPUs (AMD EPYC)."]}